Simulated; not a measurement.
{"material": "amorphous Si₅₃B₃₀Al₁₇ oxide", "family": "silicate glasses and oxynitrides", "design": {"base": "Si", "second": "B", "second_percent": 30, "third": "Al", "third_percent": 17, "fourth": null, "fourth_percent": 0, "nitrogen": 0}, "nominal_atomic_percent": {"Al": 6.15, "B": 10.85, "O": 63.83, "Si": 19.17}, "method": "One cell of this glass, which learned potentials quenched from the melt and DFT then relaxed. One cell's values scatter about the glass's. Springs kept the hot anions from pairing. So fast a quench leaves more disorder than a real glass has, and the composition may really crystallise or unmix. VASP then calculated the cells in r²SCAN+rVV10 at one k-point, without spin. A cell counts as relaxed if no force is over 0.15 eV/Å. A learned potential proposes how the ions follow a strain or a field, and directions in which it slides are pinned. That can leave one cell's modulus a fifth too high. The moduli are Voigt's averages, an upper bound. Neighbours are counted within 1.32 times the cation's usual distance to its three nearest anions, and their means are over the cations. The mean bond length averages each kind of bond's median. The formation energy is from the elements' crystals and molecules, whose runs had their own cutoff and k-meshes, with no correction. The electrons' responses are plain r²SCAN's. The spectrum is of independent electrons on a finer mesh, with the empty bands raised by HSE06's shift. Tauc's line is fitted where α is 30,000 to 200,000 per cm, and no gap is given where it ends well below the cells' lowest transitions. The index is at 633 nm, from ε∞ in a finite field, with that spectrum's dispersion.", "check_against_measurements": {"summary": "Against measurements on dense films and bulk glasses of oxides and oxynitrides, this method's mean error, and its root-mean-square error in a change, were: density 1% low and 5% (45 cases); Young's modulus 18% low and 21% (29 cases); index 1% high and 3% (34 cases); dielectric constant κ 3% low and 37% (76 cases); Tauc gap 13% low and 23% (31 cases, and 1 with no value). Over amorphous materials of all sorts, they were 1% high and 2% for 50 bond lengths, and 1% high and 13% for 53 coordination numbers. No formation energy or thermal conductivity was compared.", "properties": {"density": {"bar": "met", "least_change_taken_as_resolved": "12%"}, "Young's modulus": {"bar": "missed, with an error in a change of 21% (23% among films), against a bar of 11% and 64% for predicting no change", "least_change_taken_as_resolved": "26%"}, "refractive index": {"bar": "missed, with an error in a change of 4.1% among films, against a bar of 3.5% and 19% for predicting no change", "least_change_taken_as_resolved": "7%"}, "dielectric constant κ": {"bar": "missed, with an error in a change of 37% (45% among films), against a bar of 15% and 90% for predicting no change", "least_change_taken_as_resolved": "57%"}, "Tauc gap": {"bar": "missed, with an error in a change of 23%, against a bar of 9% and 39% for predicting no change", "least_change_taken_as_resolved": "26%"}, "mean bond length": {"bar": "missed, with an error in a change of 2.7% among films, against a bar of 2% and 22% for predicting no change", "least_change_taken_as_resolved": "4%"}, "mean coordination number": {"bar": "missed, with an error in a change of 13% (15% among films), against a bar of 10% and 69% for predicting no change", "least_change_taken_as_resolved": "17%"}}}, "atoms_in_the_cell": {"Al": 6, "B": 10, "O": 62, "Si": 19}, "density_g_per_cm3": 2.16, "youngs_modulus_gpa": 57.523, "mean_coordination": 3.743, "mean_bond_length_angstrom": 1.582, "formation_energy_ev_per_atom": -2.86, "static_dielectric_constant": 3.971, "refractive_index": 1.474, "tauc_gap_ev": 7.33, "bulk_modulus_gpa": 34.808, "shear_modulus_gpa": 23.487, "electronic_dielectric_constant": 2.15, "hse06_gap_between_levels_at_gamma_ev": 5.932, "failures": [], "structure_from_the_learned_potential": {"cubic_cell_side_angstrom": 11.129, "positions_angstrom": {"Al": [[1.984, 9.563, 0.888], [0.181, 7.162, 5.382], [3.727, 2.143, 7.7], [8.942, 6.17, 0.625], [6.854, 10.272, 3.117], [2.428, 3.727, 5.639]], "B": [[6.009, 5.725, 8.153], [10.153, 6.485, 3.33], [9.644, 2.651, 8.987], [1.858, 6.777, 0.93], [3.933, 7.007, 8.387], [3.915, 1.131, 0.973], [1.567, 3.77, 8.198], [5.902, 6.186, 4.702], [1.335, 1.293, 1.165], [10.516, 10.812, 1.296]], "O": [[7.603, 5.2, 0.048], [4.081, 3.304, 6.328], [2.841, 9.571, 2.355], [8.763, 3.637, 9.286], [0.798, 11.05, 1.154], [7.085, 6.54, 8.052], [6.515, 2.464, 5.879], [4.363, 1.7, 10.978], [8.711, 10.019, 10.422], [0.812, 4.273, 9.242], [8.199, 0.436, 8.406], [1.65, 4.422, 7.01], [2.461, 6.459, 2.17], [7.128, 6.696, 4.419], [10.637, 6.178, 6.637], [9.712, 7.374, 4.364], [0.497, 2.338, 1.03], [2.247, 2.597, 8.402], [1.806, 5.773, 0.017], [10.243, 1.893, 9.977], [2.582, 4.787, 4.282], [9.392, 7.75, 8.515], [0.364, 6.185, 3.813], [8.994, 3.186, 0.759], [3.497, 0.646, 6.605], [8.145, 8.179, 6.336], [2.173, 7.352, 4.855], [5.769, 4.852, 4.957], [5.261, 9.627, 3.447], [10.497, 10.836, 7.354], [6.833, 0.713, 3.9], [9.689, 0.736, 1.22], [6.321, 0.11, 10.105], [10.087, 9.561, 1.433], [1.821, 2.146, 5.237], [4.781, 6.996, 4.724], [1.338, 7.984, 0.695], [3.354, 0.315, 4.059], [7.397, 10.105, 1.506], [3.359, 7.913, 9.211], [5.168, 1.893, 8.547], [4.654, 0.332, 1.764], [2.626, 1.424, 1.377], [9.559, 6.008, 2.309], [6.066, 4.508, 7.545], [6.705, 2.721, 10.578], [8.522, 0.767, 5.891], [9.861, 2.271, 7.679], [2.812, 10.088, 10.582], [3.932, 9.246, 5.913], [1.755, 9.895, 8.197], [6.002, 11.005, 6.31], [0.691, 6.892, 8.97], [4.356, 10.128, 8.338], [3.556, 6.929, 7.053], [7.985, 9.271, 3.987], [10.316, 5.718, 10.79], [0.241, 8.455, 6.707], [4.886, 6.15, 8.827], [8.354, 7.766, 0.602], [1.34, 10.645, 5.642], [7.109, 9.147, 8.58]], "Si": [[0.588, 5.647, 10.066], [7.893, 7.918, 7.908], [8.125, 7.933, 4.751], [7.563, 10.487, 9.413], [8.549, 9.318, 0.764], [5.665, 3.78, 6.163], [10.112, 2.102, 0.451], [6.961, 0.954, 5.45], [7.952, 3.728, 10.723], [5.681, 1.6, 10.04], [4.029, 10.466, 2.924], [4.573, 10.479, 6.78], [3.054, 9.51, 9.129], [10.746, 7.214, 7.847], [2.417, 0.687, 5.276], [9.298, 0.801, 7.296], [0.7, 10.048, 7.004], [3.658, 7.678, 5.641], [2.037, 6.111, 3.643]]}}, "structure_relaxed_by_dft": {"cubic_cell_side_angstrom": 11.134, "positions_angstrom": {"Al": [[1.968, 9.582, 0.894], [0.185, 7.16, 5.379], [3.727, 2.136, 7.704], [8.947, 6.178, 0.614], [6.84, 10.27, 3.108], [2.438, 3.733, 5.646]], "B": [[6.013, 5.736, 8.136], [10.159, 6.476, 3.322], [9.669, 2.649, 8.976], [1.856, 6.796, 0.937], [3.927, 7.02, 8.412], [3.914, 1.137, 0.967], [1.566, 3.77, 8.208], [5.913, 6.188, 4.741], [1.319, 1.293, 1.151], [10.502, 10.817, 1.283]], "O": [[7.613, 5.22, 11.131], [4.085, 3.3, 6.338], [2.811, 9.596, 2.37], [8.781, 3.634, 9.267], [0.779, 11.055, 1.128], [7.072, 6.566, 7.949], [6.52, 2.449, 5.893], [4.381, 1.697, 10.977], [8.717, 10.017, 10.424], [0.806, 4.269, 9.255], [8.21, 0.448, 8.42], [1.659, 4.429, 7.018], [2.463, 6.498, 2.181], [7.143, 6.703, 4.468], [10.655, 6.167, 6.63], [9.724, 7.375, 4.359], [0.476, 2.343, 1.051], [2.248, 2.59, 8.404], [1.804, 5.78, 0.029], [10.263, 1.898, 9.98], [2.589, 4.793, 4.29], [9.399, 7.727, 8.507], [0.367, 6.183, 3.806], [8.989, 3.201, 0.74], [3.498, 0.644, 6.62], [8.189, 8.25, 6.321], [2.171, 7.35, 4.866], [5.777, 4.854, 4.994], [5.253, 9.623, 3.45], [10.49, 10.81, 7.37], [6.832, 0.693, 3.907], [9.672, 0.738, 1.198], [6.328, 0.104, 10.104], [10.069, 9.567, 1.444], [1.83, 2.15, 5.249], [4.79, 6.997, 4.767], [1.325, 8.003, 0.698], [3.357, 0.31, 4.077], [7.375, 10.113, 1.492], [3.352, 7.917, 9.249], [5.17, 1.875, 8.537], [4.639, 0.343, 1.782], [2.613, 1.423, 1.335], [9.558, 6.006, 2.3], [6.064, 4.495, 7.572], [6.719, 2.724, 10.551], [8.526, 0.747, 5.898], [9.893, 2.256, 7.67], [2.81, 10.108, 10.605], [3.925, 9.254, 5.92], [1.753, 9.892, 8.219], [6.005, 10.997, 6.321], [0.709, 6.888, 8.971], [4.356, 10.118, 8.352], [3.529, 6.955, 7.082], [7.989, 9.257, 3.938], [10.319, 5.729, 10.788], [0.258, 8.446, 6.713], [4.905, 6.174, 8.825], [8.349, 7.769, 0.605], [1.343, 10.649, 5.666], [7.125, 9.153, 8.567]], "Si": [[0.591, 5.647, 10.074], [7.912, 7.929, 7.879], [8.146, 7.945, 4.746], [7.571, 10.488, 9.411], [8.535, 9.321, 0.766], [5.675, 3.769, 6.184], [10.107, 2.11, 0.448], [6.965, 0.939, 5.458], [7.957, 3.741, 10.694], [5.692, 1.597, 10.032], [4.02, 10.47, 2.932], [4.572, 10.479, 6.795], [3.054, 9.513, 9.154], [10.763, 7.198, 7.847], [2.42, 0.687, 5.292], [9.308, 0.79, 7.301], [0.702, 10.039, 7.023], [3.652, 7.681, 5.661], [2.041, 6.113, 3.643]]}}, "run_times": ["melt and quench on the learned potential PET-MAD-S 1.6 (with VASP's single points, to correct its pressure), 5 runs (97 to 102 atoms): 5,154 to 6,403 s each on 4 vCPUs (AMD EPYC).", "r²SCAN+rVV10 relaxation in VASP, 6 runs (97 to 102 atoms): 203 to 426 s each on 16 vCPUs (AMD EPYC, Intel Xeon).", "r²SCAN response to a field in VASP, 4 runs (97 to 102 atoms): 611 to 1,611 s each on 16 vCPUs (AMD EPYC, Intel Xeon).", "r²SCAN response to a field in VASP (again, by damped steps, as the Born charges had missed their sum rule), 4 runs (97 to 102 atoms): 1,085 to 2,347 s each on 16 vCPUs (AMD EPYC, Intel Xeon).", "r²SCAN+rVV10 force constants in VASP, 4 runs (97 to 102 atoms): 500 to 812 s each on 16 vCPUs (AMD EPYC).", "r²SCAN+rVV10 elastic constants in VASP, 6 runs (97 to 102 atoms): 584 to 1,267 s each on 16 vCPUs (AMD EPYC, Intel Xeon).", "HSE06 levels in VASP, 4 runs (97 to 102 atoms): 117 to 167 s each on 16 vCPUs (AMD EPYC, Intel Xeon).", "r²SCAN optical spectrum in VASP, 4 runs (97 to 102 atoms): 427 to 579 s each on 16 vCPUs (AMD EPYC, Intel Xeon).", "melt and quench on the learned potential PET-MAD-S 1.6 (102 atoms): 4,492 s on 4 vCPUs (AMD EPYC)."]}